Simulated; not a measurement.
{"formula": "KCeSe4", "space_group": "P4/nbm", "property": "effective masses", "method": {"name": "r²SCAN+rVV10 without spin–orbit coupling or phonons, as the bare bands' conductivity masses, averaged over each edge's carriers at 300 K", "program": "The DFT code and BoltzTraP2 26.3.1"}, "notes": ["A carrier's mass is the harmonic mean over directions.", "The distance to the next band is the least at one k-point, among the states within 0.1 eV of the edge.", "The masses are averaged over magnetic domains.", "The moments are held in their order, which a real crystal may have lost at 300 K. Another order, even of nearly the same energy, can halve or double a heavy mass.", "Values are capped at 50 mₑ. A heavier mass is only rough, and the interpolation's noise can make it far too light.", "The remaining notes are on the crystal's structure and ground state.", "r²SCAN leaves the 4f electron of trivalent Ce at the Fermi level, which can make an insulator a metal. A partly filled 4f shell has several states in r²SCAN, and a calculation can end in one that is up to 0.1 eV per atom above the lowest.", "Beside the open 4f shell of trivalent Ce, Eu or Yb, the gap in r²SCAN+rVV10 usually opens at the 4f levels, and was 4 to 8 times too narrow in our tests on five oxides.", "r²SCAN+rVV10 can choose the wrong magnetic order, or give one to a crystal that really has none."], "caution": "Some of these results are doubtful; see the notes after them.", "values": {"electron_mass_mₑ": 1.1, "electron_masses_by_direction_mₑ": {"in the ab plane": 0.74, "along c": 16}, "electron_density_of_states_mass_mₑ": 4.4, "effective_density_of_conduction_states_at_300_K_per_cm3": 2.3e+20, "distance_to_the_next_conduction_band_of_its_spin_eV": 0.0, "hole_mass_mₑ": 29, "hole_masses_by_direction_mₑ": {"in the ab plane": 20, "along c": "over 50"}, "hole_density_of_states_mass_mₑ": 16, "effective_density_of_valence_states_at_300_K_per_cm3": 1.5e+21, "distance_to_the_next_valence_band_of_its_spin_eV": 0.0}, "structure": {"origin_choice": 2, "cell": {"a": 6.372, "c": 8.245}, "sites": [["K", "2a", 0.25, 0.25, 0], ["Ce", "2b", 0.25, 0.25, 0.5], ["Se", "8m", 0.1169, 0.8831, 0.2827]], "relaxed_in": "r²SCAN+rVV10", "starting_structure": "a calculated one from the Materials Project"}, "ground_state": {"method": "r²SCAN+rVV10", "program": "dft", "energy_above_hull_meV_per_atom": 21, "magnetic_order": "antiferromagnetic", "kind_of_order_is_decided_in_this_method": false}, "notes_on_the_results": {"notes": ["Holes: 19.5 mₑ in the ab plane and 900 along c, with a harmonic mean of 29.0. Their density-of-states mass, with all bands and valleys, is 15.6 mₑ. At the edge's own wavevector, the next band of its spin lies 0.02 eV lower. Among the states within 0.1 eV of the edge, that vertical distance falls to zero.", "The gap of these bands, 0.69 eV, is well under HSE06's, 1.56, so their edges may be other states than the real ones, or have other shapes.", "The conduction band may be cerium's 4f, which r²SCAN misplaces.", "The magnetic cell is twice as large as the crystal's primitive cell. That folds the bands, so the next band can be the same one, brought from another wavevector.", "The interpolation failed our checks on a uniform k-mesh of 75 points, so these masses are from one of 245, with any finer points near the band edges.", "The remaining notes are on the crystal's structure and ground state.", "The magnetic order is undecided, since the lowest states are too close to rank with confidence.", "The gap depends on the order: in r²SCAN+rVV10 and on the same k-points, another state, with a net moment of 1.0 μB per formula unit, has a gap that is 0.16 eV narrower."], "on_the_method": {"known_error": "We have no test on magnets or on bands as narrow as its holes', whose masses depend strongly on the functional, and whose real carriers often hop as small polarons."}}, "run_times": {"this_property": ["r²SCAN+rVV10 single point with band energies, 15 runs (24 atoms, 4×4×4 k-mesh, spin-polarised): from 19 min (bands at 1 k-point) to 28 min (bands at 368 k-points) on 16 vCPUs (AMD EPYC), summing to 5.5 h.", "BoltzTraP2, band interpolation and Boltzmann transport (24 atoms, 28 bands, 623 irreducible k-points): 15 s on 4 vCPUs (AMD EPYC).", "BoltzTraP2, band interpolation and Boltzmann transport (24 atoms, 28 bands, 1,812 irreducible k-points): 72 s on 32 vCPUs (AMD EPYC).", "Together these used 89 vCPU-hours."]}}